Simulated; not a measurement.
{"formula": "Co2Al5", "space_group": "P6_3/mmc", "property": "surface energy and work function", "of": {"face": "(0 0 0 1)", "terminations": ["Al, with 3 Al at 0.46 Å beneath it as cut", "3 Al, with Co4Al3 at 1.42 Å beneath it as cut"]}, "method": {"name": "r²SCAN on a slab", "program": "dft", "known_error": "In our r²SCAN tests, work functions were 0.2 eV too low on average and up to 0.7 (37 faces of 16 crystals), and five elements' mean surface energies within 21% of measurement; compounds' are untested."}, "notes": ["The slab has no spin, so any moment that Co would take up at the face is left out.", "The surface stress is rough: in our test on one face of a metal, it went from 0.8 to 1.9 N/m with the mesh and the thickness.", "The cut breaks 41.8 Al–Al (2.60 to 2.96 Å) and 17.9 Co–Al (2.50 to 2.52 Å) bonds per nm², for the two new faces together.", "The slab's two sides differ, so its energy and stress are their means, and any pair of numbers is in the order of the terminations.", "The slab is bare and stoichiometric. A learned potential (PET-OMat) chose its cut and starting positions, from which r²SCAN relaxed it, with its middle held. A reconstruction may have been missed, and no other thickness was tried."], "values": {"mean_surface_energy_J_per_m2": 1.61, "work_function_eV": [4.03, 3.81], "mean_tensile_surface_stress_averaged_over_directions_N_per_m": 1.5, "outer_atoms_move_out_from_slab_middle_A": [{"Al": 0.02}, {"Al": -0.2}]}, "structure": {"cell": {"a": 7.613, "c": 7.519}, "sites": [["Co", "2c", "1/3", "2/3", 0.25], ["Co", "6h", 0.8731, 0.7462, 0.25], ["Al", "2a", 0, 0, 0], ["Al", "6h", 0.5318, 0.0636, 0.25], ["Al", "12k", 0.1939, 0.3878, 0.0609]], "relaxed_in": "r²SCAN", "starting_structure": "a measured one from the Crystallography Open Database", "slab": {"atoms": 56, "thickness_A": 15.0, "surface_cell": {"a": 7.61, "b": 7.61, "gamma": 120.0}}}, "ground_state": {"method": "r²SCAN", "program": "dft", "energy_above_hull_meV_per_atom": 0, "magnetic_order": "none"}, "notes_on_the_results": {"notes": ["Another cut of this face gives 1.59 J/m²."]}, "run_times": {"this_property": ["The learned potential PET-OMat, first guess at the structure, which DFT may not use (28 atoms): 8 s on 4 vCPUs (AMD EPYC).", "The learned potential PET-OMat, screening and relaxations of candidate slabs, 4 runs: from 76 s (at most 112 atoms, 1 face) to 3.1 min (at most 112 atoms, 8 faces) on 16 vCPUs, summing to 8.7 min.", "r²SCAN relaxation in a fixed cell, 6 runs (cell with vacuum): from 2.1 min (56 atoms, 25 k-points, 4 steps) to 20 min (84 atoms, 25 k-points, 6 steps) on 16 vCPUs (AMD EPYC), summing to 60 min.", "r²SCAN single point, 10 runs: from 19 s (28 atoms, 576 k-points) to 12 min (112 atoms, 40 k-points, cell with vacuum) on 16 vCPUs, summing to 34 min.", "Together these used 27 vCPU-hours.", "These runs were for 6 cuts of its faces together."]}}